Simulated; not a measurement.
{"reaction": "AlMeCl2 + NH3 → AlCl2(NH2) + CH4", "what": "Exchange of Me in dichloro(methyl)aluminium with NH3, in the gas", "ligands": {"Me": "methyl", "NH2": "amido"}, "about": "Each species is calculated as one uncharged molecule in vacuum, in its lowest form found, whatever its form in a real solid, liquid or vapour. Molecules are chosen to fill series, and some have never been made.", "series": ["Exchange of Me in AlMeCl2 with a co-reactant, in the gas"], "method": {"program": "The DFT code, in Gaussian basis sets, with all electrons and scalar relativity (X2C).", "structures": "Shapes, conformers and spins were searched with the learned potential OrbMol-v2. The lowest few of each spin were then relaxed in PBE0-D3(BJ), which also gave the harmonic vibrations. That used x2c-TZVPPall on C and H, and the energies' basis on other atoms.", "energies": "Single points on those structures, each with a search for lower electronic states, in x2c-TZVPPall (quadruple zeta from K on) with added diffuse functions, and with no counterpoise correction. Open shells are unrestricted, and so is a singlet where that lowers it. Each species has the spin that is lowest in ωB97M-V, which is the main method. ωB97M(2) is a double hybrid.", "CCSD(T)": "On restricted Hartree–Fock orbitals, in x2c-TZVPPall, plus MP2's change on going to x2c-QZVPPall with added diffuse functions. Hf to Hg instead have cc-pwCVTZ-PP and cc-pwCVQZ-PP, with core potentials. The valence is correlated, with any shells just under it, and the rest is frozen. It isn't extrapolated to a complete basis.", "thermal_terms": "An ideal gas at 1 bar, of rigid rotors with PBE0-D3(BJ)'s unscaled harmonic vibrations. The entropy of modes under about 100 cm⁻¹ is damped by Grimme's formula. Only one conformer counts, so entropies and free energies of floppy molecules are rough. All the methods share these terms, and the spin–orbit shift.", "charges_and_bond_orders": "Intrinsic charges and spin populations come from the DFT code's own form of intrinsic atomic orbitals, and bond orders are Wiberg–Mayer indices in similar orbitals.", "spin_orbit_coupling": "Only degenerate radicals' first-order lowering is counted, from their PBE0 orbitals, or for a free atom from the DFT code's built-in PBE atom."}, "check_against_measurements": "This reaction counts as unchecked, as the check had too few cases like it. On 30 measured exchange enthalpies (nearly all the mean, per ligand, of replacing all of a centre's halides, methyls or hydrides with HF or water), ωB97M-V is off by a mean of 5 kJ/mol (11%), and passes the marks that were set beforehand.", "check_of_the_search": "Of 139 random reactions that were searched again, with 2.5 times the effort and other random starts, 0 of 263 species and 2 of 32 saddles came out over 4 kJ/mol lower. The largest fall in a barrier was 41 kJ/mol (13%). The reaction enthalpies moved by a mean of 0.1 kJ/mol (0.04%). That leaves out 1 whose repeat hadn't ended.", "products_less_reactants": {"enthalpy_at_298_K_kJ_per_mol": {"ωB97M-V": -86.4, "PBE0-D3(BJ)": -82.5, "r²SCAN-D4": -90.0, "ωB97M(2)": -88.0, "CCSD(T)": -90.4}, "agreement": "The 5 values agree on its sign. They span 8 kJ/mol, or 9% of ωB97M-V's.", "its_parts_kJ_per_mol": {"ωB97M-V electronic energy": -86.6, "spin–orbit shift": 0.0, "PBE0-D3(BJ) zero-point energy": 1.8, "heating to 298 K": -1.5}, "PBE0-D3(BJ)_entropy_at_298_K_J_per_mol_K": -27, "ωB97M-V_Gibbs_energy_at_1_bar_kJ_per_mol": {"298 K": -78, "500 K": -74, "700 K": -70}, "D3(BJ)_dispersion's_part_of_PBE0's_value_kJ_per_mol": 0.7}, "barrier": {"path": "One step, in the reactant's spin, in which one molecule of the co-reactant binds to the centre, and passes a hydrogen to the leaving ligand's donor atom. No other mechanism was searched, and one may be faster. Any complex of the two reactants isn't calculated here. Where a Lewis acid meets a base such as NH3 or H2O, the barrier from their complex can be higher by 100 kJ/mol or more.", "search": "It's the lowest found in 16 tries with the learned potential OrbMol-v2, refined in PBE0-D3(BJ). It was followed downhill to both sides in PBE0-D3(BJ) too.", "check_against_measurements": "This kind of step is unchecked, as the check had no such case. A check on 9 measured activation energies (of β-hydride elimination from alkyls of B, Al and Ga, and of the decay of SiH4, Si2H6 and GeH4) missed its marks, as only 5 gave a saddle in PBE0. With ωB97M-V added for such saddles, 9 of the same cases give one, and ωB97M-V is off by a mean of 10 kJ/mol (6.3%), and most on Si2H6, whose saddle lies under its products. Its changes between like molecules are 83% off, and too few are clear for a verdict.", "from_the_separate_reactants_to_the_saddle_without_tunnelling": {"enthalpy_at_298_K_kJ_per_mol": {"ωB97M-V": 15.9, "PBE0-D3(BJ)": 1.0, "r²SCAN-D4": -6.4, "ωB97M(2)": 19.3, "CCSD(T)": 17.6}, "agreement": "The 5 values disagree on its sign. They span 26 kJ/mol, or 161% of ωB97M-V's.", "its_parts_kJ_per_mol": {"ωB97M-V electronic energy": 23.4, "spin–orbit shift": 0.0, "PBE0-D3(BJ) zero-point energy": -2.1, "heating to 298 K": -5.4}, "PBE0-D3(BJ)_entropy_at_298_K_J_per_mol_K": -163, "ωB97M-V_Gibbs_energy_at_1_bar_kJ_per_mol": {"298 K": 64, "500 K": 97, "700 K": 129}, "D3(BJ)_dispersion's_part_of_PBE0's_value_kJ_per_mol": -9.8}, "saddle_in_PBE0-D3(BJ)": {"imaginary_wavenumber_cm⁻¹": 1432, "breaking": [{"bond": "N–H", "length_Å": 1.368, "order": 0.39}, {"bond": "Al–C", "length_Å": 2.125, "order": 0.35}], "forming": [{"bond": "C–H", "length_Å": 1.41, "order": 0.4}, {"bond": "Al–N", "length_Å": 1.872, "order": 0.53}], "moving_hydrogen's_intrinsic_charge_e": 0.28, "centre's_intrinsic_charge_e": 1.13, "atoms_Å": "Al 0.000 0.000 0.000; C -1.047 0.895 1.619; H -1.031 0.482 2.628; H -1.938 1.507 1.476; H -0.204 1.604 1.585; Cl -0.016 1.329 -1.628; Cl 1.825 -0.755 0.717; N -1.398 -1.245 -0.010; H -1.482 -0.258 0.934; H -1.264 -2.187 0.330; H -2.100 -1.239 -0.736"}}, "rates": {"method": "Transition-state theory for this one path, with no tunnelling or recrossing, for a free precursor molecule in 100 Pa of the co-reactant. It's capped where the step or its reverse would outrun the collisions of hard spheres 5 Å across. Where the two bind by over about 90 kJ/mol, most of the precursor can be held as their complex, and reacts more slowly than this. It's the forward rate alone, in the high-pressure limit, so a small molecule at a reactor's pressure can be far slower, and a surface far faster. The rates aren't checked against measurements, and an error of 10 kJ/mol changes one 8-fold at 300 °C. The methods share their entropies, whose error can be tenfold too, and isn't in the spread.", "200 °C": {"log10_of_the_rate_per_s": {"ωB97M-V": -0.3, "PBE0-D3(BJ)": 1.4, "r²SCAN-D4": 2.2, "ωB97M(2)": -0.6, "CCSD(T)": -0.5}, "spread_across_methods_in_powers_of_ten": 2.8, "in_ωB97M-V": {"set_by": "the saddle", "ΔH_kJ_per_mol": 17, "log10_of_the_prefactor_of_exp(−ΔH/RT)_per_s": 1.5}}, "300 °C": {"log10_of_the_rate_per_s": {"ωB97M-V": 0.1, "PBE0-D3(BJ)": 1.5, "r²SCAN-D4": 2.2, "ωB97M(2)": -0.2, "CCSD(T)": 0.0}, "spread_across_methods_in_powers_of_ten": 2.3, "in_ωB97M-V": {"set_by": "the saddle", "ΔH_kJ_per_mol": 17, "log10_of_the_prefactor_of_exp(−ΔH/RT)_per_s": 1.7}}, "400 °C": {"log10_of_the_rate_per_s": {"ωB97M-V": 0.4, "PBE0-D3(BJ)": 1.6, "r²SCAN-D4": 2.2, "ωB97M(2)": 0.2, "CCSD(T)": 0.3}, "spread_across_methods_in_powers_of_ten": 2.0, "in_ωB97M-V": {"set_by": "the saddle", "ΔH_kJ_per_mol": 18, "log10_of_the_prefactor_of_exp(−ΔH/RT)_per_s": 1.8}}}, "species": [{"species": "AlMeCl2", "name": "dichloro(methyl)aluminium", "formula": "CH3AlCl2", "spin": "singlet", "starts_relaxed": {"by the learned potential": 24, "by DFT, until clearly higher": 3}, "in_PBE0-D3(BJ)": {"bonds_to_the_centre": [{"ligand": "Me", "count": 1, "distances_Å": {"Al–C": 1.927}, "bond_order": 0.84, "relaxed_force_constant_N_per_m": 249, "ligand's_intrinsic_charge_e": -0.35}, {"ligand": "Cl", "count": 2, "distances_Å": {"Al–Cl": 2.09}, "bond_order": 0.95, "relaxed_force_constant_N_per_m": 259, "ligand's_intrinsic_charge_e": -0.37}], "angles_degrees": {"C–Al–Cl": [121, 122], "Cl–Al–Cl": [116]}, "centre's_charge_e": {"intrinsic": 1.09, "Bader": 2.35}, "dipole_moment_D": 2.06, "highest_filled_level_eV": -8.89, "orbital_gap_eV": 7.95, "zero_point_energy_kJ_per_mol": 101.7, "entropy_at_298_K_J_per_mol_K": 343, "strongest_harmonic_infrared_bands_[cm⁻¹,km/mol]": [[421, 20], [569, 106], [664, 36], [701, 89], [720, 125]], "atoms_Å": "Al 0.000 0.000 0.000; C -1.059 0.596 1.495; H -0.999 -0.094 2.337; H -2.108 0.681 1.201; H -0.736 1.586 1.824; Cl 0.456 1.287 -1.582; Cl 0.739 -1.949 -0.143"}}, {"species": "NH3", "name": "ammonia", "formula": "H3N", "smiles": "N", "spin": "singlet"}, {"species": "AlCl2(NH2)", "name": "amidodichloroaluminium", "formula": "H2AlCl2N", "spin": "singlet", "starts_relaxed": {"by the learned potential": 24, "by DFT, until clearly higher": 3}, "in_PBE0-D3(BJ)": {"bonds_to_the_centre": [{"ligand": "Cl", "count": 2, "distances_Å": {"Al–Cl": 2.081}, "bond_order": 0.94, "relaxed_force_constant_N_per_m": 270, "ligand's_intrinsic_charge_e": -0.37}, {"ligand": "NH2", "count": 1, "distances_Å": {"Al–N": 1.746}, "bond_order": 0.94, "relaxed_force_constant_N_per_m": 431, "ligand's_intrinsic_charge_e": -0.39}], "angles_degrees": {"Cl–Al–Cl": [120], "Cl–Al–N": [120]}, "centre's_charge_e": {"intrinsic": 1.13, "Bader": 2.42}, "dipole_moment_D": 2.25, "highest_filled_level_eV": -8.08, "orbital_gap_eV": 7.06, "zero_point_energy_kJ_per_mol": 76.6, "entropy_at_298_K_J_per_mol_K": 323, "strongest_harmonic_infrared_bands_[cm⁻¹,km/mol]": [[393, 144], [579, 68], [711, 183], [871, 128], [1558, 55]], "atoms_Å": "Al 0.000 0.000 0.000; Cl -0.448 1.103 -1.706; Cl 1.855 -0.925 0.185; N -1.181 -0.150 1.277; H -2.096 0.267 1.260; H -1.037 -0.666 2.128"}}, {"species": "CH4", "name": "methane", "formula": "CH4", "smiles": "C", "spin": "singlet"}], "run_times": ["search over shapes, conformers and spins, with the learned potential OrbMol-v2, 4 runs (4 to 7 atoms): 11 to 26 s each on 4 vCPUs (AMD EPYC).", "PBE0-D3(BJ) relaxations and vibrations, in the DFT code, 4 runs (4 to 7 atoms): 7 to 92 s each on 4 vCPUs (AMD EPYC).", "single points in four functionals, with PBE0's charges and bond orders, in the DFT code, 5 runs (4 to 11 atoms): 14 to 57 s each on 4 vCPUs (AMD EPYC).", "CCSD(T) in a triple-zeta basis, and MP2 in a quadruple-zeta one, in the DFT code, 2 runs (6 to 7 atoms): 8 to 20 s each on 8 vCPUs (AMD EPYC).", "CCSD(T) in a triple-zeta basis, and MP2 in a quadruple-zeta one, in the DFT code, 2 runs (4 to 5 atoms): 3 to 5 s each on 4 vCPUs (AMD EPYC).", "search for the saddle point, with the learned potential OrbMol-v2 (11 atoms): 173 s on 4 vCPUs (AMD EPYC).", "PBE0-D3(BJ) saddle search and vibrations, in the DFT code (11 atoms): 151 s on 4 vCPUs (AMD EPYC).", "CCSD(T) in a triple-zeta basis, and MP2 in a quadruple-zeta one, in the DFT code (11 atoms): 29 s on 16 vCPUs (AMD EPYC)."]}